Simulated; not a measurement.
{"formula": "MnPdAs", "space_group": "P2_1/m", "property": "plasma frequency and Fermi velocity", "method": {"name": "r²SCAN", "program": "The DFT code and BoltzTraP2 26.3.1", "known_error": "In our tests on 28 metals, its plasma frequencies missed the measured ones by 13% in the median and were mostly too high, most of all in the magnets Fe and FeSn, at 1.7 and 2.6 times the measured."}, "notes": ["BoltzTraP2 interpolated the bands from 8766 irreducible k-points. The sums over the Fermi surface are at 300 K, without spin–orbit coupling. The plasma frequency is Drude's, unscreened. All electrons are taken to have one mean free path λ, which isn't calculated. Correlations that make electrons heavier are left out.", "These are the figures of the magnetic order that is given, and can change much with that order.", "The remaining notes are on the crystal's structure and ground state.", "r²SCAN can give a metal moments that are too large, or that the real one lacks, and can choose the wrong order.", "r²SCAN's large moments on Mn made several metals' volumes over 5% too large in our tests."], "caution": "The crystal's structure or ground state is in some doubt; see the notes after the results.", "structure": {"cell": {"a": 4.045, "b": 3.781, "c": 6.234, "beta": 99.71}, "sites": [["Mn", "2e", 0.2449, 0.25, 0.498], ["Pd", "2e", 0.6936, 0.25, 0.1812], ["As", "2e", 0.7905, 0.25, 0.781]], "relaxed_in": "r²SCAN", "starting_structure": "a calculated one from the Alexandria database"}, "values": {"plasma_frequency_eV": 2.77, "rms_fermi_velocity_1e5_m_per_s": 3.1, "resistivity_times_mean_free_path_1e-16_ohm_m2": 22.1, "lowest_plasma_frequency_eV": 1.93, "highest_plasma_frequency_eV": 3.68, "resistivity_times_mean_free_path_along_best_axis_1e-16_ohm_m2": 13.1, "resistivity_times_mean_free_path_along_worst_axis_1e-16_ohm_m2": 39.0}, "ground_state": {"method": "r²SCAN", "program": "dft", "energy_above_hull_meV_per_atom": 111, "magnetic_order": "antiferromagnetic"}, "notes_on_the_results": {"notes": ["The plasma frequency is 3.68 eV along b, 2.39 at 13° from a and 1.93 at 13° from the normal to the ab plane, with a root mean square of 2.77. On their own k-mesh, these sums have 0.48 states per eV and atom at the Fermi level.", "The resistivity times λ is 13.1 × 10⁻¹⁶ Ω m² along b, 29.6 at 24° from [10−1] and 39.0 along [101], with a harmonic mean of 22.1.", "The remaining notes are on the crystal's structure and ground state.", "The crystal's relaxation began in space group P4/nmm with 6 atoms in the primitive cell, and didn't keep that symmetry.", "Another structure of this formula, one from the Materials Project in space group P-62m, lies 80 meV per atom below the crystal.", "Against the structure on which the magnetic orders were first compared, the lowest one's relaxation strains the crystal by up to 10.8% and shifts atoms by up to 0.25 Å."]}, "run_times": {"this_property": ["r²SCAN single point with band energies, 61 runs (24 atoms, 256 k-points, spin-polarised): from 53 s (bands at 64 k-points) to 5.9 min (bands at 269 k-points) on 16 vCPUs, summing to 3.2 h.", "BoltzTraP2, band interpolation and Boltzmann transport, 4 runs (24 atoms, 22 bands): from 4 s (64 irreducible k-points) to 8 s (1,121 irreducible k-points) on 4 vCPUs (Intel Xeon), summing to 23 s.", "BoltzTraP2, band interpolation and Boltzmann transport, 2 runs (24 atoms, 22 bands): 32 s (3,220 irreducible k-points) and 3.5 min (8,766 irreducible k-points) on 32 vCPUs.", "Together these used 54 vCPU-hours."]}}